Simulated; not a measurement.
{"material": "Pm-3m SrTiO₃(110), distorted by relaxation, on Im-3m Nb(110)", "what": "A dielectric film's permittivity, and the inverse capacitance of its ideal interface, calculated in r²SCAN+rVV10", "check_against_measurements": "The interface capacitance from this method failed its check against measurements, so it is only an ideal, abrupt interface's and shouldn't be taken for a real device's. On six measured capacitors it did worse than guessing, being about 60 m²/F too low for two of amorphous Al₂O₃, for which sapphire stood in, and from 7 too low to 9 too high for the others. The permittivities were far better than guessing, but also missed the bars that were set beforehand: the static one through a few crystals with soft modes, and the electronic one narrowly.", "cell": {"method": "Both lattices are from r²SCAN+rVV10 in VASP, and the electrode is strained to fit the film. This is the pair's smallest fit, whose faces needn't be those that would grow. The learned potential PET-MAD, with D3's dispersion, relaxed 32 placings and chose the endings and how the two lie. r²SCAN+rVV10 in our DFT code then relaxed the stack to 0.01 eV/Å, within any symmetry that it nearly had, and with the electrode's last 3 Å held where that potential left it. The DFT runs have no spin. It wasn't searched for unstable modes, and nothing tests whether the two would react.", "film": {"bulk_lattice_lengths_A": [3.902, 3.902, 3.902], "atoms": 80, "thickness_between_outer_atoms_A": 21.7, "plane_at_the_interface_before_relaxing": "2 O"}, "electrode": {"bulk_lattice_lengths_A": [3.294, 3.294, 3.294], "atoms": 30, "thickness_between_outer_atoms_A": 9.9, "plane_at_the_interface_before_relaxing": "6 Nb", "strain_in_the_plane": "−3.3% and −3.3%"}, "shortest_distance_across": "2.10 Å, from the electrode's Nb to the film's O"}, "warnings": ["Some of these results are doubtful; see the notes after them."], "with_frozen_ions": {"method": "r²SCAN+rVV10, with electrons and then holes drawn in by a charged sheet over the film. The ions are frozen.", "program": "our DFT code", "no_value": "The gate changed the filling of the film's own levels by more than our limit, which is 2% of the added carriers, with both electrons and holes. That says nothing of a real stack's leakage, since this functional's gaps are too narrow and the levels may belong to the film's cut faces."}, "bulk_crystal": {"method": "The dielectric response of the film's bulk crystal in r²SCAN+rVV10, along the film's normal, at 0 K and in a fixed cell", "program": "our DFT code", "known_error": "Against measurements, the electronic value was 5% too high on average (41 crystals). The static one was a median of 5% off (43), but up to 60% too high where a mode is soft, and over three times too high in rutile.", "why_null": "The crystal has an unstable mode at 0 K, and so no static permittivity.", "pressure_at_this_lattice_GPa": -0.8, "static_permittivity": null, "electronic_permittivity": 5.65}, "structure": {"about": "As relaxed above. The first 80 atoms are the film's.", "cell_in_the_plane_A": [[0.0, 5.518], [-7.804, 0.0]], "symbols": "O Sr Ti O O O Sr Ti O O O Sr Ti O O O Sr Ti O O O Sr Ti O O O Sr Ti O O O Sr Ti O O O Sr Ti O O O Sr Ti O O O Sr Ti O O O Sr Ti O O O Sr Ti O O O Sr Ti O O O Sr Ti O O O Sr Ti O O O Sr Ti O O Nb Nb Nb Nb Nb Nb Nb Nb Nb Nb Nb Nb Nb Nb Nb Nb Nb Nb Nb Nb Nb Nb Nb Nb Nb Nb Nb Nb Nb Nb", "positions_A": "-2.15 1.57 38.79; -4.09 2.74 37.76; -2.15 0.17 37.75; -4.09 5.27 37.86; -2.13 3.85 36.56; -2.16 1.10 36.19; -4.09 -0.04 34.95; -2.14 2.78 35.04; -4.09 2.69 35.02; -2.17 1.39 33.51; -2.12 4.15 33.74; -4.09 2.72 32.26; -2.14 -0.01 32.25; -4.09 -0.14 32.24; -2.10 3.99 30.94; -2.18 1.22 30.78; -4.09 -0.06 29.50; -2.14 2.71 29.52; -4.09 2.75 29.49; -2.21 1.38 28.03; -2.10 4.13 28.16; -4.09 2.71 26.77; -2.14 -0.05 26.78; -4.10 -0.15 26.70; -2.07 4.02 25.39; -2.19 1.25 25.26; -4.09 -0.07 24.03; -2.15 2.69 24.03; -4.10 2.79 23.97; -2.25 1.41 22.46; -2.10 4.16 22.62; -4.09 2.71 21.26; -2.15 5.46 21.29; -4.10 5.36 21.13; -1.98 4.01 19.85; -2.19 1.25 19.63; -4.11 5.40 18.61; -2.15 2.71 18.47; -4.08 2.88 18.33; -1.99 4.25 17.06; -6.04 1.57 38.79; -8.00 2.74 37.78; -6.04 0.17 37.75; -8.00 5.29 37.85; -6.06 3.85 36.56; -6.03 1.10 36.19; -8.00 -0.04 34.98; -6.05 2.78 35.04; -0.19 2.62 35.01; -6.01 1.39 33.51; -6.07 4.15 33.74; -0.19 2.72 32.28; -6.04 -0.01 32.25; -0.19 -0.04 32.25; -6.09 3.99 30.94; -6.01 1.22 30.78; -0.19 -0.06 29.52; -6.05 2.71 29.52; -0.19 2.62 29.47; -5.98 1.38 28.02; -6.09 4.13 28.16; -0.19 2.70 26.79; -6.05 -0.06 26.78; -0.19 0.02 26.73; -6.12 4.02 25.38; -6.00 1.25 25.25; -0.20 -0.07 24.06; -6.04 2.69 24.03; -0.19 2.60 23.91; -5.94 1.42 22.45; -6.10 4.16 22.61; -8.00 2.71 21.35; -6.05 5.46 21.29; -7.99 0.09 21.23; -6.20 4.04 19.80; -6.00 1.29 19.58; -0.22 5.45 18.71; -6.06 2.73 18.43; -0.18 2.43 18.00; -6.30 4.67 17.07; -2.86 5.47 6.00; -4.16 4.55 8.33; -2.86 5.47 10.75; -4.15 4.54 13.14; -2.87 0.01 15.54; -5.46 0.87 6.00; -6.76 5.47 8.33; -5.48 0.87 10.76; -6.75 5.45 13.25; -5.47 0.77 15.61; -0.25 1.79 6.00; -1.55 0.87 8.33; -0.25 1.80 10.82; -1.57 0.89 13.26; -0.29 1.84 15.86; -2.86 2.71 6.00; -4.16 1.79 8.33; -2.83 2.71 10.76; -4.16 1.77 13.19; -2.91 2.74 15.69; -5.46 3.63 6.00; -6.76 2.71 8.33; -5.46 3.63 10.75; -6.78 2.69 13.24; -5.45 3.53 15.52; -0.25 4.55 6.00; -1.55 3.63 8.33; -0.25 4.55 10.79; -1.56 3.63 13.24; -0.28 4.54 15.64"}, "notes_on_the_results": {"warnings": ["In the film's middle, bonds have changed by 0.07 Å rms and the spacing by −0.1%. So it is no longer quite the named crystal."]}, "run_times": ["structure search with the learned potential PET-MAD and D3 (110 atoms): 144 s on 16 vCPUs (Intel Xeon).", "r²SCAN+rVV10 relaxation of the stack in our DFT code (110 atoms): 1,315 s on 16 vCPUs (AMD EPYC).", "r²SCAN+rVV10 gating of the stack with frozen ions in our DFT code, 2 runs (110 atoms): 731 to 945 s each on 16 vCPUs (AMD EPYC).", "r²SCAN+rVV10 dielectric response of the bulk crystal in our DFT code (5 atoms): 20 s on 16 vCPUs (AMD EPYC)."]}